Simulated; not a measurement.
{"formula": "Li6Pt2O7", "space_group": "P-1", "property": "band gap", "method": {"name": "HSE06, without phonons or spin–orbit coupling, but for the values that name the coupling", "program": "dft", "known_error": "We have no test on such crystals, and in our tests on nine compounds of Pd, Pt or Ir without moments, none an oxide, fluoride or chloride, HSE06 missed the measured gap by 0.3 eV on average, either way."}, "notes": ["If this gap lies between the filled and the empty d levels of Pt, excitations within that shell can absorb light far below it.", "HSE06's band edges were sought on its k-mesh, at points where the ground state's bands lie at or near their edges, and where its own levels pointed to a narrower gap. So a place that symmetry doesn't fix is usually taken from those bands, and is only rough.", "The change that spin–orbit coupling makes to the gap is from HSE06 made self-consistent with it.", "Coordinates of k are in the reciprocal axes of the conventional cell."], "structure": {"cell": {"a": 5.107, "b": 5.181, "c": 5.845, "alpha": 72.42, "beta": 89.21, "gamma": 79.67}, "sites": [["Li", "2i", 0.1287, 0.3048, 0.6867], ["Li", "2i", 0.1375, 0.2711, 0.1702], ["Li", "2i", 0.4243, 0.7233, 0.5536], ["Pt", "2i", 0.3684, 0.7523, 0.0646], ["O", "1a", 0, 0, 0], ["O", "2i", 0.237, 0.5159, 0.3654], ["O", "2i", 0.2752, 0.5084, 0.8768], ["O", "2i", 0.49, 0.9954, 0.2394]], "relaxed_in": "r²SCAN", "starting_structure": "a calculated one from the Open Quantum Materials Database"}, "values": {"band_gap_eV": 2.96, "gap_type": "indirect", "valence_top_at": "zone-boundary point k = (0.5, 0, −0.5)", "conduction_bottom_at": "Γ", "least_direct_gap_eV": 3.09, "least_direct_gap_at": "near k = (−0.41, 0.19, 0.22)", "band_gap_with_spin_orbit_eV": 2.95, "least_direct_gap_with_spin_orbit_eV": 3.05}, "ground_state": {"method": "r²SCAN", "program": "dft", "energy_above_hull_meV_per_atom": 52, "band_gap_eV": 1.67, "band_gap_with_spin_orbit_eV": 1.63, "magnetic_order": "none"}, "run_times": {"this_property": ["HSE06 single point with band energies, 2 runs (15 atoms): 12 s (36 k-points, bands at 4 k-points) and 21 s (75 k-points, bands at 12 k-points) on 16 vCPUs (Intel Xeon).", "HSE06+SOC single point with band energies (15 atoms, 36 k-points, bands at 4 k-points): 1.9 min on 16 vCPUs (Intel Xeon).", "Together these used 39 vCPU-minutes."]}}